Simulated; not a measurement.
{"formula": "MgHf6Rh5", "space_group": "Immm", "property": "relaxed structure and formation energy", "method": {"name": "r²SCAN", "program": "dft", "known_error": "On alloys and other crystals with few anions or none in our tests, it missed measured formation enthalpies by 0.05 eV per atom and volumes by 1.5% on average. Its competing phases and elements may have used any of our builds. Put on one zero, their energies agreed within 0.13 meV per atom in nine of ten, but about one magnetic run in fifty ended in another state."}, "notes": ["A learned potential took the relaxation's first steps, and DFT finished it. No distortion of lower symmetry was looked for, except any that an order of spins or orbitals brings, so the crystal may be unstable against one.", "The values with spin–orbit coupling rest on a further run, with no atom moved. All the others leave it out.", "The hull is built from a list of measured and predicted phases of these elements, in the same method. Most of those were relaxed by a learned potential and then loosely by DFT, which in a few left the potential's cell as it was.", "In our tests the cohesive energies of 22 transition metals missed by 0.4 eV per atom on average, and a compound carries its elements' errors in proportion.", "The states at the Fermi level are averaged over about 0.1 eV.", "A label such as Hf1 counts that element's sites, in the structure's order.", "The formation energy is relative to hcp Mg, hcp Hf and fcc Rh.", "Our list of phases has no other structure of this formula, so none was compared."], "values": {"formation_energy_eV_per_atom": -0.692, "energy_above_hull_meV_per_atom": 99, "cohesive_energy_eV_per_atom": 6.28, "band_gap_eV": 0.0, "states_at_fermi_level_per_eV_per_atom": 0.57, "unenhanced_sommerfeld_coefficient_mJ_per_K2_per_mol_of_atoms": 1.35, "density_g_per_cm3": 12.54, "volume_Å3_per_atom": 17.76, "magnetic_order": "none", "formation_energy_with_spin_orbit_eV_per_atom": -0.699, "band_gap_with_spin_orbit_eV": 0.0, "states_at_fermi_level_with_spin_orbit_per_eV_per_atom": 0.58, "dimensions_of_bonding": 3, "is_polar": false, "nearest_neighbours_Å": {"Hf–Rh": 2.66, "Mg–Hf": 2.86}, "neighbours": {"Mg": "8 Hf (4 at 2.86 and 4 at 2.94 Å) and 6 Rh (4 at 3.07 and 2 at 3.26 Å)", "Hf1": "6 Rh (2 at 2.66, 2 at 2.77 and 2 at 2.87 Å), 2 Mg at 2.86 Å and 6 Hf (1 at 3.10, 4 at 3.35 and 1 at 3.42 Å)", "Hf2": "7 Rh at 2.79 to 3.10 Å, 1 Mg at 2.94 Å and 6 Hf at 3.21 to 3.35 Å", "Rh1": "8 Hf (4 at 2.77 and 4 at 2.93 Å), 2 Mg at 3.26 Å and 4 Rh at 3.34 Å", "Rh2": "8 Hf (2 at 2.79, 4 at 2.81 and 2 at 2.87 Å) and 4 Rh (2 at 3.28 and 2 at 3.34 Å)", "Rh3": "8 Hf (2 at 2.66, 4 at 2.85 and 2 at 3.10 Å), 2 Mg at 3.07 Å and 2 Rh at 3.28 Å"}, "lowest_mixture_of_other_formulas": [{"formula": "HfRh", "space_group": "Cmcm", "share_of_atoms": 0.667, "formation_energy_eV_per_atom": -0.946, "structure_is_by_analogy": true}, {"formula": "Hf2Rh", "space_group": "Fd-3m", "share_of_atoms": 0.25, "formation_energy_eV_per_atom": -0.639, "structure_is_from": "the Materials Project"}, {"formula": "Mg", "share_of_atoms": 0.083}], "energy_above_that_mixture_meV_per_atom": 99}, "structure": {"cell": {"a": 4.592, "b": 6.516, "c": 14.245}, "sites": [["Mg", "2a", 0, 0, 0], ["Hf", "4h", 0, 0.2377, 0.5], ["Hf", "8l", 0, 0.2509, 0.1711], ["Rh", "2d", 0.5, 0, 0.5], ["Rh", "4i", 0, 0, 0.33], ["Rh", "4j", 0.5, 0, 0.1431]], "relaxed_in": "r²SCAN", "before_relaxation": {"source": "a calculated one from the Alexandria database", "space_group": "Immm", "cell": {"a": 4.613, "b": 6.623, "c": 14.112}, "sites": [["Mg", "2a", 0, 0, 0], ["Hf", "4h", 0, 0.2362, 0.5], ["Hf", "8l", 0, 0.2544, 0.1705], ["Rh", "2d", 0.5, 0, 0.5], ["Rh", "4i", 0, 0, 0.326], ["Rh", "4j", 0.5, 0, 0.1471]]}}, "notes_on_the_results": {"notes": ["No lower state came from starting with parallel or opposed spins."]}, "run_times": {"relaxation_and_ground_state": ["The learned potential PET-MAD, first guess at the structure, which DFT may not use (12 atoms): 19 s on 4 vCPUs (AMD EPYC).", "r²SCAN single point, 9 runs (12 atoms): from 18 s (160 k-points, light settings) to 83 s (160 k-points, spin-polarised, light settings) on 4 vCPUs (Intel Xeon), summing to 6.4 min.", "r²SCAN single point, 2 runs: 17 s (12 atoms, 480 k-points) and 23 s (24 atoms, 80 k-points, spin-polarised, light settings) on 16 vCPUs (Intel Xeon).", "r²SCAN relaxation (12 atoms, 200 k-points, 8 steps): 23 s on 16 vCPUs (Intel Xeon).", "r²SCAN single point with band energies (12 atoms, 240 k-points, bands at 175 k-points): 17 s on 16 vCPUs (Intel Xeon).", "r²SCAN single point with density of states (12 atoms, 135 k-points, 1,080-point k-mesh for the density of states): 17 s on 16 vCPUs (Intel Xeon).", "r²SCAN+SOC single point with density of states (12 atoms, 135 k-points, 1,080-point k-mesh for the density of states): 78 s on 16 vCPUs (Intel Xeon).", "Together these used 73 vCPU-minutes."]}}